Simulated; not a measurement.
{"formula": "LaTi0.625Ga0.375O3", "space_group": "Pnma", "property": "random alloy", "of": {"alloy": "LaTi1-xGaxO3", "x": 0.375}, "method": {"name": "r²SCAN+U (U = 1.4 eV on Ti) on a special quasirandom cell of 80 atoms, at 0 K and without the entropy of mixing; the gap is HSE06's without spin–orbit coupling, from that cell's highest filled level to its lowest empty one", "program": "The DFT code, and icet 4.0 for the arrangement", "known_error": "In our tests on seven magnetic oxides of Ti or V, HSE06's gap was 0.9 to 2.2 eV wider than the measured one."}, "notes": ["The gap is that of one small arrangement, whose outermost levels may lie on a few atoms, so it can differ in a larger cell.", "HSE06 can hold up the moments of an open d shell, and open a false gap in a compound that is really a metal, or make a real gap far too wide.", "r²SCAN+U can choose the wrong magnetic order for an end member, or give one to a crystal that really has none.", "The distances are means over each shared site's 6 nearest atoms."], "caution": "Some of these results are doubtful; see the notes after them.", "values": {"band_gap_eV": 2.08, "mixing_energy_meV_per_atom": 6.2, "interaction_parameter_eV_per_shared_site": 0.133, "formation_energy_eV_per_atom": -3.375, "net_spin_moment_μB_per_atom": null, "mean_sizes_of_spin_moments_in_atomic_spheres_μB": {"Ti": 0.65}, "density_g_per_cm3": 6.54, "volume_Å3_per_atom": 12.34, "volume_above_vegards_law_percent": 0.3, "mean_nearest_neighbour_distances_Å": {"Ti–O": 2.04, "Ga–O": 2.0}}, "structure": {"cell": {"a": 5.581, "b": 7.908, "c": 5.594}, "sites": [["La", "4c", 0.0415, 0.25, 0.493], [{"Ti": 0.625, "Ga": 0.375}, "4a", 0, 0, 0], ["O", "4c", 0.4906, 0.25, 0.5793], ["O", "8d", 0.2086, 0.5411, 0.714]], "relaxed_in": "r²SCAN+U", "starting_structure": "one between the relaxed LaTiO3 and LaGaO3, both begun in the structure of LaTiO3, which is a measured one from the Crystallography Open Database"}, "ground_state": {"method": "r²SCAN+U", "program": "dft", "energy_above_hull_meV_per_atom": 52}, "notes_on_the_results": {"notes": ["Among measured and predicted phases the hull is of La2Ti2O7 (P2_1), La2TiO5 (Pnma), LaGaO3 (Pnma) and Ga, and lies 46 meV per atom below the end members in this structure, from which the mixing energy is taken.", "The cell's spins were started in the antiferromagnetic order that was found for LaTiO3, with its ions' orbitals filled as in the end members. No other start was tried, so a lower state may exist, and a real alloy's spins may be disordered. The mixing energy is taken from each end member's own lowest state, which for LaGaO3 has no moments.", "The cell's net moment of 0.02 μB per atom doesn't count as a value, since it depends on how this one arrangement shares the atoms between the two directions of spin.", "A U can give moments to a compound with one d electron that really has none, as it does the metal SrVO₃, and VO₂, whose ions really pair. An end member here has similarly small moments, so the alloy's values may share that doubt.", "The structure is the supercell's average, in LaTiO3's symmetry, and the atoms lie up to 0.09 Å from its sites. A learned potential took the relaxation's first steps, and DFT finished it.", "The formation energy is relative to double hcp La, α-Ga, Ti's fitted energy and O₂'s fitted energy."]}, "run_times": {"this_property": ["r²SCAN+U single point, 11 runs (20 atoms): from 8 s (72 k-points, light settings) to 18 s (90 k-points, spin-polarised, light settings) on 4 vCPUs (AMD EPYC), summing to 2.7 min.", "r²SCAN+U single point, 20 runs (spin-polarised): from 9 s (20 atoms, 72 k-points, light settings) to 35 s (20 atoms, 150 k-points) on 16 vCPUs (AMD EPYC), summing to 6.9 min.", "r²SCAN+U search for the lowest filling of the orbitals, 2 runs (20 atoms, 18 k-points, spin-polarised, light settings): 11 to 94 s each on 4 vCPUs (AMD EPYC).", "r²SCAN+U relaxation, 3 runs (20 atoms, spin-polarised): from 22 s (36 k-points, 8 steps) to 52 s (72 k-points, 9 steps) on 16 vCPUs (AMD EPYC), summing to 1.7 min.", "r²SCAN+U single point with band energies, 2 runs (20 atoms, 150 k-points, spin-polarised): 21 s (bands at 43 k-points) and 26 s (bands at 96 k-points) on 16 vCPUs (AMD EPYC).", "The learned potential PET-MAD, first guess at the structure, which DFT may not use (20 atoms): 12 s on 4 vCPUs (AMD EPYC).", "r²SCAN single point, 3 runs (20 atoms): from 16 s (36 k-points, spin-polarised) to 16 s (150 k-points) on 4 vCPUs (AMD EPYC), summing to 48 s.", "r²SCAN relaxation, 2 runs (20 atoms, 36 k-points): 16 s (5 steps) and 17 s (6 steps) on 4 vCPUs (AMD EPYC).", "r²SCAN single point with band energies, 2 runs (20 atoms, 150 k-points): 7 s (bands at 19 k-points) and 10 s (bands at 71 k-points) on 16 vCPUs (AMD EPYC).", "The learned potential PET-OMat, relaxations of the shaken end members, with the choice of their supercell (80 atoms): 45 s on 4 vCPUs (AMD EPYC).", "icet and the learned potential PET-OMat, search for a special quasirandom structure, and its relaxation to start DFT from (80 atoms): 48 s on 4 vCPUs (AMD EPYC).", "r²SCAN+U relaxation, unconverged, 2 runs (80 atoms, 12 k-points, spin-polarised, 6 steps): 6.6 to 8.4 min each on 16 vCPUs (AMD EPYC).", "r²SCAN+U relaxation (80 atoms, 12 k-points, spin-polarised, 5 steps): 4.0 min on 16 vCPUs (AMD EPYC).", "r²SCAN+U single point (80 atoms, 48 k-points, spin-polarised): 14 min on 16 vCPUs (AMD EPYC).", "r²SCAN+U single point with band energies, 2 runs (80 atoms, 48 k-points, spin-polarised): 9.8 min (bands at 30 k-points) and 16 min (bands at 79 k-points) on 16 vCPUs (AMD EPYC).", "HSE06 single point (80 atoms, 8 k-points, spin-polarised): 6.0 min on 32 vCPUs (AMD EPYC).", "Together these used 22 vCPU-hours.", "Its runs, timed or not, include those on its pure end members."]}}